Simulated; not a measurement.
{"formula": "Ce2PbAt2", "space_group": "P-3m1", "property": "refractive index and optical absorption", "method": {"name": "r²SCAN+rVV10 by independent particles, moved to HSE06's gap, without excitons, local fields, phonons or spin–orbit coupling", "program": "dft", "known_error": "In our test on PbTe, whose gap spin–orbit coupling nearly closes, this method falsely made it a solar cell of 28% efficiency."}, "notes": ["Spin–orbit coupling, which is left out, splits a partly filled f shell, and may change the gap and this spectrum markedly.", "The onsets share the error of HSE06's gap. We have no test on such magnets, and in our tests on 44 magnetic insulators of 3d metals HSE06 missed the measured gap by 0.7 eV on average.", "The remaining notes are on the crystal's structure and ground state.", "Nearly all the compounds of At from which the hull is built are copies of like elements' compounds, so a missing competing phase is likelier than usual.", "r²SCAN leaves the 4f electron of trivalent Ce at the Fermi level, which can make an insulator a metal. A partly filled 4f shell has several states in r²SCAN, and a calculation can end in one that is up to 0.1 eV per atom above the lowest. Spin–orbit coupling, left out unless a result names it, is strong in At. In our r²SCAN tests it raised four astatides' formation energies by 0.2 eV per At atom, lowered KAtF₄'s by as much, and narrowed the astatides' gaps by up to 0.9 eV.", "The ground state's band edges weren't searched for again with spin–orbit coupling, so its gap with that may be too wide. The ground state's two gaps alone don't show whether spin–orbit coupling has inverted the bands.", "Beside the open 4f shell of trivalent Ce, Eu or Yb, the gap in r²SCAN+rVV10 usually opens at the 4f levels, and was 4 to 8 times too narrow in our tests on five oxides.", "With spin–orbit coupling a gap in r²SCAN+rVV10 is usually too narrow, unless the bands are inverted, so it needn't be nearer the real one than the gap without.", "r²SCAN+rVV10 can choose the wrong magnetic order, or give one to a crystal that really has none."], "caution": "Some of these results are doubtful; see the notes after them.", "values": {"refractive_index_at_long_wavelengths": 3.64, "electronic_permittivity": 13.2, "refractive_index_at_589_nm": 2.4, "refractive_index_at_589_nm_by_polarisation": {"across c": 2.17, "along c": 2.79}, "birefringence_at_long_wavelengths": 0.709, "birefringence_at_589_nm": 0.635, "abbe_number": null, "onset_of_direct_absorption_at_1_per_μm_eV": 0.6, "onset_above_band_gap_eV": 0.11, "onset_of_direct_absorption_at_10_per_μm_eV": 0.74, "direct_absorption_at_589_nm_per_μm": 22, "efficiency_of_an_ideal_solar_cell_0.5_μm_thick_by_direct_absorption_percent": 13.2}, "structure": {"cell": {"a": 4.618, "c": 11.118}, "sites": [["Ce", "2d", "1/3", "2/3", 0.1605], ["Pb", "1a", 0, 0, 0], ["At", "2d", "1/3", "2/3", 0.6537]], "relaxed_in": "r²SCAN+rVV10", "starting_structure": "a guess, made by putting other elements into another crystal's structure, with its cell estimated from like compounds, by learned potentials and a fit to DFT's volumes"}, "ground_state": {"method": "r²SCAN+rVV10", "program": "dft", "energy_above_hull_meV_per_atom": 0, "magnetic_order": "antiferromagnetic", "kind_of_order_is_decided_in_this_method": false}, "notes_on_the_results": {"notes": ["Spin–orbit coupling takes much of r²SCAN+rVV10's gap, so this spectrum, which lacks it, may be far from the real one.", "Every transition is moved down by 0.03 eV, which makes the least direct gap 0.49 eV, as in HSE06. That is also its band gap, to within 0.02 eV.", "The transition across r²SCAN+rVV10's least direct gap is weak: its Kane energy 2|p|²/m is 0.03 eV, as a mean over polarisations (0.04 across c and 0.00 along c). That is summed over the 4 transitions within about 0.03 eV of the lowest. The first transition at that point whose mean Kane energy is 1 eV or more lies 1.31 eV higher.", "Some polarisation reaches 1 per μm at 0.59 eV, and at 0.95 eV all of them do, a spread of 0.36 eV. By axis, it is first reached at 0.59 eV across c and 0.95 eV along c.", "Up to 7 eV, the mean ε₂, smoothed by 0.1 eV, has peaks of 10 at 0.8 eV, 7.3 at 1.8 eV, 8.0 at 4.1 eV and 9.9 at 5.5 eV.", "Light of 589 nm lies above the direct gap, so the index there is the real part of a complex one, which we haven't tested and which can change fast with the wavelength. The mean index doesn't rise from 656 nm to 486, where it is 2.48 and 2.46, so it has no Abbe number.", "Sunlight (AM1.5G) offers 66.8 mA/cm² above the band gap of 0.48 eV, of which a film 500 nm thick on a mirror, with no reflection at its front, absorbs 63.2. With only the radiative loss of a perfect absorber with that gap, a film's efficiency would be 13.2%.", "In a magnet one shift for all transitions is crude, and those within an ion's own shell, which colour many such crystals, are missing. Local fields would lower the index and the absorption most for light polarised perpendicular to its layers. In our tests on four layered semiconductors, that index less the one within the layers was 0.2 to 0.6 too high, so a large birefringence may be half the real one, and a small one many times too small or of the wrong sign. With Pb and At, spin–orbit coupling could lower the edge by anything from almost nothing to about 1.2 eV, and no value from this spectrum is corrected for that. If p, d or f levels of Pb and At form a band edge, spin–orbit coupling mixes them, which can brighten a weak or forbidden transition, though not one that parity forbids, and can shrink the spread between polarisations. r²SCAN+rVV10 misplaces the f levels of Ce, so the transitions from or to them are unreliable.", "The remaining notes are on the crystal's structure and ground state.", "One compound that might be among its lowest competing phases, Ce₃PbAt₃ (structure by analogy, space group I4_132, with 28 atoms in its primitive cell), went uncalculated, so the energy above the hull may be too low.", "The magnetic order is undecided, since the states that were compared may fill their orbitals differently."]}, "run_times": {"this_property": ["HSE06 single point with band energies, with its SCF unconverged (20 atoms, 12 k-points, bands at 7 k-points, spin-polarised): 4.6 min on 32 vCPUs (Intel Xeon).", "HSE06 single point with band energies, 2 runs (20 atoms, 12 k-points, bands at 7 k-points, spin-polarised): 40 to 46 min each on 32 vCPUs (Intel Xeon).", "PBEsol+U single point, 2 runs (20 atoms, 4 k-points, spin-polarised): 59 s to 3.3 min each on 4 vCPUs (Intel Xeon).", "PBEsol+U single point (20 atoms, 4 k-points, spin-polarised): 2.2 min on 16 vCPUs (AMD EPYC).", "PBEsol+U search for the lowest filling of the orbitals (20 atoms, 4 k-points, spin-polarised, light settings): 10 min on 4 vCPUs (Intel Xeon).", "r²SCAN+rVV10 single point with independent-particle optics, with its SCF unconverged (20 atoms, 144 k-points, 232 empty bands, spin-polarised): 22 min on 16 vCPUs (Intel Xeon).", "r²SCAN+rVV10 single point with independent-particle optics (20 atoms, 144 k-points, 232 empty bands, k·p interpolation between the k-points, spin-polarised): 3.4 h on 32 vCPUs (Intel Xeon).", "r²SCAN+rVV10 single point with independent-particle optics (20 atoms, 144 k-points, 1 k-point for the optics, 132 empty bands, spin-polarised): 12 min on 16 vCPUs (Intel Xeon).", "Together these used 168 vCPU-hours."]}}